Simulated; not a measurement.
{"series": "Metals at charge +4 in amorphous WO₃", "what_changes": "the metal", "about": "These values are gathered from the members' own records, and the series may have further members that aren't given here. A pair of members is compared in the methods that have both. The methods disagree on it if two put it in opposite orders, each by more than any stated margin, and it's otherwise too close to tell if one is within that margin. Signs are counted likewise. A percentage is null where the mean size is within the margin. Agreement between methods doesn't show that they're right.", "quantities": [{"quantity": "the barrier to moving 10 Å from the lowest site, in eV", "methods_and_checks": ["Plane-wave PAW DFT, at Γ, as means over one to four periodic amorphous cells. The cells were quenched by a learned potential, or built by bond switching with an assumed chemistry and annealed by one, and then relaxed by DFT. r²SCAN found the structures. The other methods are single points at its lowest sites and its one or two highest tops, and may themselves prefer others. DD-PBE0 is PBE0 with 1/ε∞ of exact exchange. The guest is one added atom, and a charge is the whole cell's. The barriers missed their check, as singly charged ions' barriers in SiO₂ and As₂Se₃ were about a quarter too low, and most other films and charges are unchecked. Cells scatter by about 20%, and barriers over 2.8 eV are usually too high, as lower chains are missed."], "members": [{"member": "Ti", "note": "r²SCAN's cells give 3.17 and 3.26. Some have doubts on their state or path.", "r²SCAN": 3.21, "r²SCAN+rVV10": 3.28, "PBEsol": 3.07, "HSE06": 3.29, "DD-PBE0": 3.36}, {"member": "Ge", "note": "r²SCAN's cells give 4.24 and 3.03. Some have doubts on their state or path.", "r²SCAN": 3.64, "r²SCAN+rVV10": 3.57, "PBEsol": 3.32, "HSE06": 3.81, "DD-PBE0": 3.89}, {"member": "Zr", "note": "r²SCAN's cells give 3.94 and 4.11. Some have doubts on their state or path.", "r²SCAN": 4.03, "r²SCAN+rVV10": 3.99, "PBEsol": 3.89, "HSE06": 4.07, "DD-PBE0": 4.11}, {"member": "Mo", "note": "r²SCAN's cells give 2.88 and 3.51. Some have doubts on their state or path.", "r²SCAN": 3.2, "r²SCAN+rVV10": 3.25, "PBEsol": 3.4, "HSE06": 3.0, "DD-PBE0": 2.97}, {"member": "Sn", "note": "r²SCAN's cells give 3.23 and 4.78. Some have doubts on their state or path.", "r²SCAN": 4.01, "r²SCAN+rVV10": 3.97, "PBEsol": 3.75, "HSE06": 4.11, "DD-PBE0": 4.18}, {"member": "Os", "note": "r²SCAN's cells give 2.75 and 4.30. Some have doubts on their state or path.", "r²SCAN": 3.52, "r²SCAN+rVV10": 3.68, "PBEsol": 3.89, "HSE06": 3.58, "DD-PBE0": 3.61}], "agreement": {"margin": 0.15, "all methods": {"on_each_member's_sign": {"agree": 6, "disagree": 0}, "on_each_pair's_order": {"agree": 9, "disagree": 2, "too_close_to_tell": 4}}, "r²SCAN+rVV10 against r²SCAN": {"on_each_member's_sign": {"agree": 6, "disagree": 0}, "on_each_pair's_order": {"agree": 12, "disagree": 0, "too_close_to_tell": 3}, "mean_difference": 0.0217, "mean_absolute_difference_as_percent_of_the_mean_size": 2.0, "mean_absolute_difference_in_changes_between_members_as_percent_of_their_mean_size": 23.5}, "PBEsol against r²SCAN": {"on_each_member's_sign": {"agree": 6, "disagree": 0}, "on_each_pair's_order": {"agree": 9, "disagree": 0, "too_close_to_tell": 6}, "mean_difference": -0.0483, "mean_absolute_difference_as_percent_of_the_mean_size": 6.6, "mean_absolute_difference_in_changes_between_members_as_percent_of_their_mean_size": 72.4}, "HSE06 against r²SCAN": {"on_each_member's_sign": {"agree": 6, "disagree": 0}, "on_each_pair's_order": {"agree": 12, "disagree": 0, "too_close_to_tell": 3}, "mean_difference": 0.0417, "mean_absolute_difference_as_percent_of_the_mean_size": 3.0, "mean_absolute_difference_in_changes_between_members_as_percent_of_their_mean_size": 30.7}, "DD-PBE0 against r²SCAN": {"on_each_member's_sign": {"agree": 6, "disagree": 0}, "on_each_pair's_order": {"agree": 12, "disagree": 0, "too_close_to_tell": 3}, "mean_difference": 0.085, "mean_absolute_difference_as_percent_of_the_mean_size": 4.5, "mean_absolute_difference_in_changes_between_members_as_percent_of_their_mean_size": 40.9}}}]}